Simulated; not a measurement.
{"property": "adsorption energy", "adsorbate": "H2O", "adsorbate_name": "water", "adsorbate_formula": "H2O", "surface": "TiN(111), with a full layer of NH in the places of the next N", "series": ["Adsorption of the hydrides of C, N, O and F on TiN(111), with a full layer of NH in the places of the next N, changing the element", "Adsorption of the hydrides of group 16 on TiN(111), with a full layer of NH in the places of the next N, changing the element", "Adsorption of water and the alcohols, ROH, on TiN(111), with a full layer of NH in the places of the next N, changing the group R", "Adsorption of OHx on TiN(111), with a full layer of NH in the places of the next N, changing the number of H", "Adsorption of oxidants on TiN(111), with a full layer of NH in the places of the next N, changing the oxidant", "Adsorption of H2O on NHx-ended nitrides, changing the nitride", "Adsorption of H2O on TiN(111), changing how the surface is ended"], "definition": "The energy of the slab with one adsorbate, less those of the relaxed clean slab and the free adsorbate, so that a negative one means binding. It has no zero-point, thermal or spin–orbit term.", "method": "Plane-wave PAW DFT, with a dipole correction and Gaussian smearing of 0.2 eV, extrapolated to none. r²SCAN+rVV10 relaxed the slabs at a cutoff of 570 eV with a shifted 2×2 mesh, and their energies are single points with a shifted 3×3 mesh. rev-vdW-DF2 and vdW-DF2 each relaxed the lowest structure and its references again, with no search of its own (so a looser form may be lower in it) and with the slab scaled to its own lattice, at 510 eV (570 for vdW-DF2). The free adsorbate is in a box, at Γ with 0.01 eV of smearing. The DFT code's cutoffs are the middle of a smooth edge, and its single points have its search for lower electronic states. The slab's runs have no spin.", "slab": "The slab was cut from the bulk crystal, with 7 atomic layers, of which 4 are Ti. The lowest 3 are held at the bulk's places. A held layer of O covers its back. Its cell has 48 Ti, 48 N, 12 H and 12 O, and one adsorbate on one side, which is 1.08 per nm².", "search": "The learned potential PET-MAD with D3 and another learned potential proposed poses from 208 starts and 48 further moves. DFT took a few steps in 10 trials, and went on to relax 4. The search was for the whole molecule, and didn't look for its reactions, whose products may lie much lower. Starts were put in contact, so a barrier may lie between the gas and a structure here.", "known_errors": "This sort of face wasn't checked against measurements. On others r²SCAN+rVV10 mostly bound small adsorbates too strongly, with mean errors of 23% for atoms, radicals and CO on bare metals, 31% for other molecules there and 41% on bare conducting compounds. Against the RPA on its own structures, on Cu, Ru, Mo and TiN, r²SCAN+rVV10 bound molecules more strongly by 0.42 eV on average (44%, in 38 cases), and atoms and radicals by 0.45 eV (12%, in 17). rev-vdW-DF2 did so by 21% and 13%. In 70 random cases, two searches that were at least as thorough as this one differed by over 0.05 eV in five (by up to 1.2 eV, or about 50%), and in a sixth only one of them found a minimum with the molecule whole. So a lower structure is missed in a few per cent or more. In 25 cases, 1.3 to 2 times the area moved the energy by 0.02 eV on average (1%), and 0.19 at most. On ten metallic faces two more held layers moved CO's and O's energies by 0.06 eV on average (2%), and by 0.13 at most.", "notes": ["The full, ordered layer is an idealised ending."], "adsorption_energy_eV": {"r²SCAN+rVV10": -0.33, "rev-vdW-DF2": -0.26, "vdW-DF2": -0.24}, "agreement": "The 3 functionals agree on the sign. They span 0.09 eV, or 27% of r²SCAN+rVV10's value.", "in_r²SCAN+rVV10": {"geometry": {"about": "A bond here is a distance within 0.4 Å of the sum of two covalent radii, or 0.3 Å with H.", "binding": "No atom of it is within bonding distance of the surface. It donates 1 hydrogen bond.", "hydrogen_bonds_ang": [{"adsorbate O–H···N": 2.32}], "height_of_its_lowest_O_over_the_outermost_N_ang": 2.6, "its_most_changed_bonds_free_and_adsorbed_ang": {"O–H": [[0.96, 0.971], [0.96, 0.961]]}, "largest_move_in_the_slab_but_for_H_ang": {"Ti": 0.03}, "shortest_distance_to_its_periodic_images_ang": 9.5}, "parts_of_the_energy_eV": {"straining_the_slab": 0.05, "straining_the_adsorbate": 0.0, "joining_the_two_in_those_shapes": -0.38}, "rVV10's_term_within_the_whole_eV": -0.1, "bader_charges_e": {"net_on_the_adsorbate's_atoms": -0.02, "at_its_closest_bonds_before_and_after": {"adsorbate H (which had bonds to 1 O)": [0.57, 0.6], "surface N (which had bonds to 1 H and 3 Ti)": [-1.45, -1.46]}}, "dipole_of_the_free_adsorbate_debye": 1.84, "work_function_clean_and_covered_eV": [2.49, 2.86], "d_band_centre_of_the_clean_site_from_the_fermi_level_eV": {"Ti": 1.08}, "vibrations": {"about": "Harmonic and unscaled. The slab is fixed. Modes against the surface are rough, and those under 100 cm⁻¹ aren't listed.", "free_per_cm": [3914, 3808, 1639], "adsorbed_per_cm": [3859, 3648, 1630, 517, 301, 141, 131], "change_of_zero_point_energy_on_adsorption_eV": 0.06}, "other_relaxed_structures": [{"binding": "No atom of it is within bonding distance of the surface, and it has no ordinary hydrogen bond.", "energy_from_the_same_zero_eV": -0.3}, {"binding": "No atom of it is within bonding distance of the surface. It donates 1 hydrogen bond.", "energy_from_the_same_zero_eV": -0.3}], "structure": {"about": "In Å, from the slab's nearest atom, with z along the outward normal.", "cell_ang": [[10.347, 0.0, 0.0], [-5.174, 8.961, 0.0], [0.0, 0.0, 27.0]], "adsorbate": ["O 2.03 0.06 1.61", "H 1.45 0.72 2.01", "H 1.84 0.13 0.66"], "nearest_atoms_of_the_slab": ["H 0.00 0.00 0.00", "H 2.93 1.64 0.01", "H 2.87 -1.52 0.01", "N 0.21 0.08 -0.99", "N 2.81 1.58 -1.00", "N 2.81 -1.42 -1.00", "Ti 1.08 1.58 -2.04", "Ti 1.08 -1.41 -2.06", "Ti 3.67 0.08 -2.07", "H 0.20 3.09 0.02", "H 0.23 -2.90 0.02", "H 5.36 0.07 0.02", "N 0.21 3.07 -0.99", "N 0.22 -2.90 -0.99"]}}, "as_the_other_functionals_relaxed_it": {"rev-vdW-DF2": {"lattice_longer_by_percent": 0.1, "distance_from_its_H_to_Ti_ang": 3.21}, "vdW-DF2": {"lattice_longer_by_percent": 2.5, "binding": "No atom of it is within bonding distance of the surface, and it has no ordinary hydrogen bond.", "distance_from_its_H_to_H_ang": 2.03}}, "orbital_levels_from_the_vacuum_eV": {"about": "An empty level within 1.2 eV of the vacuum is left out.", "r²SCAN+rVV10": {"free_adsorbate": {"highest_filled": -7.59}}}, "runs_below": "They are those on the slab with its adsorbate, and any that ran out of memory. The references' had like inputs, and are left out with their warnings. The first steps were stopped after six on purpose, which the DFT code can call a failure.", "run_times": ["relaxations with a learned potential, and not DFT, 2 runs (123 atoms): 2 to 24 s each on one shared H100.", "anneals by molecular dynamics, and relaxations with a learned potential, and not DFT (123 atoms): 36 s on one shared H100.", "search for poses with the learned potential PET-MAD-S 1.6.0 and D3 (123 atoms): 858 s on 16 vCPUs (AMD EPYC).", "r²SCAN+rVV10 first steps from several poses in the DFT code, 3 runs (123 atoms): 276 to 567 s each on 8 vCPUs (AMD EPYC).", "r²SCAN+rVV10 relaxation, 2 runs (123 atoms): 52 to 58 s each on 8 vCPUs (AMD EPYC).", "r²SCAN+rVV10 forces at displaced structures, for vibrations, in the DFT code (123 atoms): 738 s on 8 vCPUs (AMD EPYC).", "r²SCAN+rVV10 single point, 4 runs (123 atoms): 251 to 357 s each on 8 vCPUs (AMD EPYC).", "rev-vdW-DF2 relaxation (123 atoms): 210 s on 8 vCPUs (AMD EPYC).", "rev-vdW-DF2 single point (123 atoms): 79 s on 8 vCPUs (AMD EPYC).", "vdW-DF2 relaxation (123 atoms): 326 s on 8 vCPUs (AMD EPYC).", "vdW-DF2 single point (123 atoms): 92 s on 8 vCPUs (AMD EPYC)."]}